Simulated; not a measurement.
{"formula": "La3NiPt", "space_group": "P2_1/m", "property": "relaxed structure and formation energy", "method": {"name": "r²SCAN", "program": "our DFT code", "known_error": "On alloys and other crystals with few anions or none in our tests, it missed measured formation enthalpies by 0.05 eV per atom and volumes by 1.5% on average. Its competing phases and elements may have used any of our builds. Put on one zero, their energies agreed within 0.13 meV per atom in nine of ten, but about one magnetic run in fifty ended in another state."}, "notes": ["A learned potential took the relaxation's first steps, and DFT finished it. No distortion of lower symmetry was looked for, except any that an order of spins or orbitals brings, so the crystal may be unstable against one.", "The values with spin–orbit coupling rest on a further run, with no atom moved and the spins started along c. All the others leave it out. In our tests on six compounds, our DFT code and VASP differed by 0.01 eV per atom on average in the coupling's effect on the formation energy.", "The hull is built from a list of measured and predicted phases of these elements, in the same method. Most of those were relaxed by a learned potential and then loosely by DFT, which in a few left the potential's cell as it was.", "In our tests the cohesive energies of 22 transition metals missed by 0.4 eV per atom on average, and a compound carries its elements' errors in proportion.", "The states at the Fermi level are averaged over about 0.1 eV.", "A label such as La1 counts that element's sites, in the structure's order.", "The formation energy is relative to double hcp La, ferromagnetic fcc Ni and fcc Pt.", "Our list of phases has no other structure of this formula, so none was compared."], "caution": "Some of these results are doubtful; see the notes after them.", "structure": {"cell": {"a": 8.457, "b": 4.008, "c": 8.404, "beta": 107.92}, "sites": [["La", "2e", 0.0674, 0.25, 0.2485], ["La", "2e", 0.3192, 0.25, 0.9764], ["La", "2e", 0.6444, 0.25, 0.3951], ["Ni", "2e", 0.0692, 0.25, 0.5759], ["Pt", "2e", 0.6439, 0.25, 0.7527]], "relaxed_in": "r²SCAN", "before_relaxation": {"source": "a calculated one from the Alexandria database", "space_group": "P2_1/m", "cell": {"a": 8.426, "b": 4.018, "c": 8.443, "beta": 108.5}, "sites": [["La", "2e", 0.0672, 0.25, 0.2449], ["La", "2e", 0.319, 0.25, 0.9704], ["La", "2e", 0.6434, 0.25, 0.3951], ["Ni", "2e", 0.0724, 0.25, 0.5805], ["Pt", "2e", 0.6475, 0.25, 0.7556]]}}, "values": {"formation_energy_eV_per_atom": -0.621, "energy_above_hull_meV_per_atom": 35, "cohesive_energy_eV_per_atom": 5.05, "band_gap_eV": 0.0, "states_at_fermi_level_per_eV_per_atom": 0.76, "unenhanced_sommerfeld_coefficient_mJ_per_K2_per_mol_of_atoms": 1.78, "density_g_per_cm3": 8.22, "volume_Å3_per_atom": 27.1, "magnetic_order": "ferromagnetic", "kind_of_order_is_decided_in_this_method": false, "net_moment_μB_per_formula_unit": 0.11, "formation_energy_with_spin_orbit_eV_per_atom": -0.61, "band_gap_with_spin_orbit_eV": 0.0, "states_at_fermi_level_with_spin_orbit_per_eV_per_atom": 0.76, "dimensions_of_bonding": 3, "is_polar": false, "nearest_neighbours_Å": {"Ni–Ni": 2.47, "La–Ni": 2.75, "La–Pt": 2.98}, "neighbours": {"La1": "3 Ni (1 at 2.75 and 2 at 2.93 Å), 2 Pt at 3.16 Å and 8 La at 3.57 to 4.13 Å", "La2": "3 Pt (2 at 2.98 and 1 at 3.78 Å, the nearest two 85° apart), 1 Ni at 3.38 Å and 10 La at 3.57 to 4.01 Å", "La3": "3 Pt (1 at 3.01 and 2 at 3.10 Å), 3 Ni (2 at 3.10 and 1 at 3.44 Å) and 10 La at 3.74 to 4.13 Å", "Ni": "2 Ni at 2.47 Å (109° apart) and 7 La at 2.75 to 3.44 Å", "Pt": "8 La (7 at 2.98 to 3.16 and 1 at 3.78 Å)"}, "lowest_mixture_of_other_formulas": [{"formula": "La7Pt3", "space_group": "P6_3mc", "share_of_atoms": 0.444, "formation_energy_eV_per_atom": -0.844, "structure_is_from": "the Materials Project"}, {"formula": "LaNi", "space_group": "Cmcm", "share_of_atoms": 0.4, "formation_energy_eV_per_atom": -0.264, "structure_is_from": "the Materials Project"}, {"formula": "La4Pt3", "space_group": "R-3c", "share_of_atoms": 0.156, "formation_energy_eV_per_atom": -1.126, "structure_is_from": "Alexandria"}], "energy_above_that_mixture_meV_per_atom": 35}, "notes_on_the_results": {"notes": ["The relaxed crystal is itself among the listed phases, one from Alexandria.", "The magnetic order is undecided, since the lowest states are too close to rank with confidence. DFT often gives a metal weak moments that the real one lacks, so this one's may not be real."]}, "run_times": {"relaxation_and_ground_state": ["The learned potential PET-OMat, first guess at the structure, which DFT may not use (10 atoms): 8 s on 4 vCPUs (AMD EPYC).", "Our DFT code, r²SCAN single point, 2 runs (10 atoms): 19 s (140 k-points, light settings) and 32 s (36 k-points, spin-polarised) on 4 vCPUs (AMD EPYC).", "Our DFT code, r²SCAN single point, 11 runs: from 16 s (10 atoms, 300 k-points) to 2.0 min (20 atoms, 72 k-points, spin-polarised, light settings) on 16 vCPUs (AMD EPYC), summing to 8.2 min.", "Our DFT code, r²SCAN relaxation (10 atoms, 144 k-points, spin-polarised, 8 steps): 78 s on 16 vCPUs (AMD EPYC).", "Our DFT code, r²SCAN single point with band energies (10 atoms, 300 k-points, bands at 261 k-points, spin-polarised): 84 s on 16 vCPUs (AMD EPYC).", "Our DFT code, r²SCAN single point with density of states (10 atoms, 72 k-points, 576-point k-mesh for the density of states, spin-polarised): 43 s on 16 vCPUs (AMD EPYC).", "Our DFT code, r²SCAN+SOC single point with density of states (10 atoms, 72 k-points, 576-point k-mesh for the density of states): 2.3 min on 16 vCPUs (AMD EPYC).", "Together these used 3.8 vCPU-hours."]}}